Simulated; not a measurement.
{"fragment": "H2O", "formula": "H2O", "face": "tetragonal MoSi₂(110)", "about": "Part of a network of reactions for the thermal atomic layer deposition of MoSi2 on itself. The slab was cut from the crystal at rev-vdW-DF2's lattice (a = 3.215, c = 7.867 Å), and is 6.8 Å thick, with its lowest 50% of atoms held and Mo and Si outermost. In rev-vdW-DF2 its surface energy is 8% above that of the lowest face that was tried, (112), at chemical potentials midway between those of the film's equilibria with its two neighbouring solids. In rev-vdW-DF2's tests of this slab with Cl, CO and an adatom, a finer k-mesh than the energies' moved an energy of adsorption by up to 0.005 eV (0.2%), a wider cell (where the site was the same) by 0.007 eV (0.3%), and more held layers by 0.04 eV (2.1%), where the percentages are of those energies' mean size. The film is taken to be this form of the crystal, though it may grow in another, or be amorphous.", "method": "Plane-wave PAW DFT. rev-vdW-DF2 made the structures and vibrations, from starts that learned potentials proposed, and r²SCAN+rVV10, optB88-vdW and RPBE are single points on those structures. optB88-vdW is close kin to rev-vdW-DF2, so their agreement shows little, and RPBE has no dispersion, so it binds large fragments too weakly. A star marks what is adsorbed. Each fragment is alone in its cell on a clean face, where a film that grows is crowded and rough. Energies are electronic, with no zero-point energy unless they say so. The slab is Mo28Si56, with its lowest 42 atoms held, in a cell of 1.25 nm² by 22.5 Å, with a dipole correction. Its k-mesh is 2×2 shifted for structures and 3×3 for energies, which are extrapolated from a Gaussian smearing of 0.2 eV. Each energy had a search for lower electronic states. rev-vdW-DF2's also tested for a magnet, and the other methods have spin only where it found one. Free molecules and solids were relaxed in rev-vdW-DF2 too, in cells and meshes of their own, and each method has one cutoff for them and the slab. Atoms count as bonded within 1.22 times the sum of their covalent radii plus 0.1 Å, and hollows of different stacking aren't told apart. Wavenumbers are with the slab held still, so by the reduced mass the stretch of a bond to one of its atoms is too low, by up to about half where that atom is much the lighter.", "search": "The learned potential PET-MAD relaxed 32 starts, which were made by docking it at random sites. It then tried 16 changes to the lowest. Another learned potential relaxed 96 more starts. DFT relaxed 1 of the proposed structures.", "known_errors": ["Against 9 binding energies of H, O and small molecules on Ru, Rh and Ir, derived from measurements, the mean absolute error was 0.33 eV (29% of the mean size) in rev-vdW-DF2, 0.49 (43%) in r²SCAN+rVV10, 0.33 (29%) in optB88-vdW and 0.29 (25%) in RPBE. In rev-vdW-DF2, all of them were too strong. RPBE's error is mostly that of NH₃ and two alkanes, which it binds too weakly or not at all. In rev-vdW-DF2, 7 differences between them of over 0.2 eV (0.61 on average) were 25% off, and 100% had the right sign. So rev-vdW-DF2 missed our pass mark (0.2 eV and 25%, with differences under 50% off and 85% right in sign). Trends between faces are barely tested. No measured case had a halogen, a precursor or a large ligand, or was on Mo or a compound.", "A random 75 early fragments were searched again, about three times as hard and from another seed. In rev-vdW-DF2 that found a state over 0.1 eV lower (3% of a mean formation energy) in 6 of them, by at most 0.8 eV. The larger ones among them had had about 50 to 65 starts on PET-MAD, where later ones have 112."], "adsorption_energy_eV": {"reaction": "H2O(g) → H2O*", "rev-vdW-DF2": -0.72, "r²SCAN+rVV10": -0.81, "optB88-vdW": -0.72, "RPBE": -0.31, "range": "0.50 eV, 78% of their mean size (0.09 eV without RPBE)", "signs": "agree"}, "desorption": {"about": "Whole, by detailed balance with an ideal gas, assuming that every collision sticks with no barrier, on 15 sites a nm². It may react sooner. The adsorbate's atoms vibrate harmonically on a rigid slab, with imaginary modes and those under 50 cm⁻¹ raised to that, which understates the entropy of what is loosely bound.", "°C": [200, 300, 400], "rev-vdW-DF2_zero_point_change_on_adsorbing_eV": 0.08, "free_energy_of_adsorption_at_10_Pa_eV": {"rev-vdW-DF2": [0.36, 0.57, 0.78], "r²SCAN+rVV10": [0.27, 0.48, 0.69], "optB88-vdW": [0.36, 0.57, 0.78], "RPBE": [0.77, 0.98, 1.19]}, "log10_rate_constant_per_s": {"rev-vdW-DF2": [8.1, 9.3, 10.0], "r²SCAN+rVV10": [7.2, 8.5, 9.4], "optB88-vdW": [8.1, 9.3, 10.0], "RPBE": [12.5, 12.9, 13.1], "range": [5.3, 4.4, 3.7], "range_without_RPBE": [0.9, 0.8, 0.6]}}, "in_rev-vdW-DF2": {"bonded": "O to 1 Mo", "bonds_to_the_slab_Å": {"O1–Mo(s)": [2.35]}, "own_bonds_Å": {"O1–H2": 0.98, "O1–H3": 0.98}, "bader_charge_e": 0.01, "bader_charges_e": {"O1": -1.13, "H2": 0.57, "H3": 0.57}, "work_function_eV": {"clean": 4.45, "with_it": 4.0}, "d_band_centre_of_the_bonded_atoms_when_clean_eV": -0.11, "largest_move_of_a_slab_atom_Å": 0.04, "wavenumbers_cm-1": "82 98 127 253 438 528 1544 3574 3677", "structure_Å": "O1 0.00 0.00 2.29; H2 0.19 -0.91 2.59; H3 0.72 0.56 2.64; Mo(s) 0.04 0.02 -0.06"}, "run_times": ["a search for a fragment's poses with the learned potential PET-MAD (87 atoms): 142 s on 16 vCPUs (Intel Xeon).", "relaxations with a learned potential, and not DFT (87 atoms): 16 s on one shared H100.", "rev-vdW-DF2 relaxation of a slab, 2 runs (84 to 87 atoms): 23 to 203 s each on 16 vCPUs (AMD EPYC, Intel Xeon).", "rev-vdW-DF2 single point on a slab, with a search for lower electronic states, 3 runs (84 to 87 atoms): 35 to 633 s each on 16 vCPUs (AMD EPYC, Intel Xeon).", "r²SCAN+rVV10 single point on a slab, with a search for lower electronic states, 2 runs (84 to 87 atoms): 203 to 251 s each on 16 vCPUs (Intel Xeon).", "optB88-vdW single point on a slab, with a search for lower electronic states, 2 runs (84 to 87 atoms): 63 to 68 s each on 16 vCPUs (AMD EPYC, Intel Xeon).", "RPBE single point on a slab, with a search for lower electronic states, 2 runs (84 to 87 atoms): 64 to 101 s each on 16 vCPUs (Intel Xeon).", "rev-vdW-DF2 force constants of an adsorbate by finite differences in the DFT code (87 atoms): 362 s on 16 vCPUs (Intel Xeon)."]}